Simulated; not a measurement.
{"title": "Cl₂ breaking the Ge–Ge back bond of (*Ge)₃GeBr, on Ge(111), with one Br on each top Ge atom", "sort": "cleavage of a back bond", "process": "chemical etching, by neutral molecules or atoms in a vacuum, with no ions, light or solvent", "equation": "(*Ge)₃GeBr + Cl₂(g) → (*Ge)₂GeBrCl + *GeCl", "notation": "A star marks an atom that is bound to the rest of the solid, a dot a dangling bond, and (g) one molecule or atom in the gas.", "surface": "Ge(111), with one Br on each top Ge atom. It was made from the H-ended face, with Br in place of each H.", "molecules": ["Cl₂, chlorine"], "series": [{"series": "A molecule breaks one of a surface atom's bonds (the proton's relay: none; the surface: Ge(111), with one Br on each top Ge atom; the site: 1; the bond: to *Ge (a back bond); the atom's end groups: Br; the atom's bonds to the solid: 3)", "what_changes": "the etchant", "here": "Cl₂"}, {"series": "A molecule breaks one of a surface atom's bonds (the etchant: Cl₂; the proton's relay: none; the atom's end groups: Br; the atom's bonds to the solid: 3; the kind of bond: one to the solid)", "what_changes": "the surface and its site", "here": "Ge(111), with one Br on each top Ge atom; site 1; (*Ge)₃GeBr; bond to *Ge (a back bond)"}, {"series": "A molecule breaks one of a surface atom's bonds (the etchant: Cl₂; the proton's relay: none; the surface: Ge(111), with one Br on each top Ge atom; the site: 1; the atom's end groups at first: Br; the kind of bond: one to the solid; the earlier steps' gas: Br₂)", "what_changes": "the number of earlier steps on that atom", "here": "0, (*Ge)₃GeBr, bond to *Ge (a back bond)"}], "method": {"slab": "The slab was cut from the bulk crystal, with 3 bilayers and an H-capped back. The lowest bilayer and its H are held. For this record DFT relaxed all but the 27 held atoms of the slab's 72 (Ge₅₄H₉Br₉), in a periodic cell of 12.00 by 12.00 Å at 120° (1.25 nm²) that is 27.5 Å high.", "dft": "Plane-wave PAW DFT, with a cutoff of 510 eV (around which the plane waves fade out), a 2×2 mesh of k-points shifted from Γ by 0.5 and 0.5 of a step, Gaussian smearing of 0.01 eV and a dipole correction. Each gas is one molecule in a box, at the same cutoff. Structures were converged on r²SCAN+rVV10's own forces, to 0.03 eV/Å unless a doubt says otherwise, by our optimiser, in which a learned potential only chooses the next point. Each energy is then a single point with a search for lower electronic states, magnetic ones included. The values in HSE06-D3(BJ), rev-vdW-DF2 and RPBE are such single points on r²SCAN+rVV10's structures, and not those methods' own minima or saddles. RPBE has no dispersion term, so can put a state that dispersion binds, as it does a large adsorbed molecule, far too high.", "search": "Paths were searched with the potential PET-MAD (PET-MAD-S 1.6, learned from r²SCAN without spin), with D3(BJ) added. From 3 choices of reacting atoms it relaxed 80 poses with the bonds half made, tried to climb from 8 of them to saddles, and drove the bonds from 26 other starts, and found 0 paths. A path, or another reaction altogether, may exist. Beside those counts, a second search from 29 new starts, with another learned potential, offered DFT no further path. Paths that begin after some other reaction were refused. That was so for 12 of the first search's tries, so another reaction may come first. Products with no other broken bond were also sought from every side of the bond. A further try sought open lines along which to lead the etchant to the bond, but none looked promising in PET-MAD, so DFT followed none.", "zero_point_terms": "They are harmonic, from the vibrations of 12 atoms at and around the reacting bonds, with all the others held.", "warnings": "The optimiser's points go through the program's interface for dynamics, which can warn of a trajectory's energy whenever the search jumps to an unrelated structure. A real change of electronic state at a given structure shows against its single point, and is then listed as a doubt."}, "known_errors": ["Where 17 saddles from the same search were set against experiments, mostly for small molecules on silicon and metals, r²SCAN+rVV10's energy from the gas was off by 0.38 eV on average (70% of their mean size), and too low in 16. Against seven measured activation energies of eliminations from silanes, halodisilanes and germanes in the gas, r²SCAN+rVV10 with zero-point terms was off by 0.18 eV on average (8%), and missed our mark on the changes between like reactions (0.28 eV off, or about 100% of their mean size). On those molecules ωB97M-V (7%) and CCSD(T) (5%) met our marks. The highest step of one atom's removal didn't predict the measured activation energies of eight whole etches of Si and SiO₂, and missed our mark. Three of those, all by halogens or their atoms, had a stage for which no path to a stable product was found, and the other five were off by 0.8 eV on average (about 80%).", "In a random 44 steps with a whole barrier, a harder search from another seed moved that by a mean 0.04 eV (3%), and lowered no highest saddle by over 0.05 eV, but in two it found only a barrier 0.3 or 0.5 eV (5 or 48%) higher. Of eight with a partial or stray path, it lowered one by 1.05 eV (75% of those barriers' mean). Of 11 with no barrier, it gave a saddle in one. ", "Energies are electronic ones, extrapolated to no smearing, with no zero-point, thermal or entropy terms and no spin–orbit coupling. They hold for this slab and coverage, and the slab's size wasn't varied for this case."], "doubts": ["In this step both of the molecule's halves form new bonds. A step in which one atom is taken and the rest escapes as a radical wasn't searched, and may be easier.", "Some of these results are doubtful; see the notes after them."], "reacting_bonds": {"mechanism_searched": "The reacting Ge atom gains Cl, and the Ge atom from which it parts gains Cl.", "where_the_product's_search_began": "directly", "bonds_to_form": ["Ge46–Cl73", "Ge39–Cl74"], "bonds_to_break": ["Cl73–Cl74", "Ge46–Ge39"]}, "outcome": "No path for this step was found, so the barrier is unknown. The search ended thus: “The search with the potential found no path.” The product is the lowest that a separate search with the potential found, relaxed by DFT. That was the first search's, and one with just the named bonds changed was then found.", "values": [{"quantity": "barrier", "definition": "No path was found.", "eV": null}, {"quantity": "reaction energy, with further reactions", "definition": "The energy of the surface after the step less that of the reactants apart. It's negative where the step releases energy. It isn't that of the equation as written, since other bonds have changed too (in the surface after the step, Ge37–Ge46 and Ge40–Ge46 parted).", "eV": {"r²SCAN+rVV10": -0.14, "HSE06-D3(BJ)": 0.15, "rev-vdW-DF2": -0.72, "RPBE": -0.49}, "agreement": "The slab's 3 methods with dispersion disagree on the sign, and span 0.87 eV, or 621% of r²SCAN+rVV10's value. RPBE, without dispersion, has the same sign as r²SCAN+rVV10.", "zero_point_term_to_add_eV": {"r²SCAN+rVV10": -0.02}}, {"quantity": "reaction energy to the lowest product found", "definition": "The same equation's energy, to the lowest product found, which was built from another halogen's product of this step, and relaxed by DFT. No path to that product was calculated. This case's series take this value. Its route or site: directly. In it Ge39 is bonded to Cl74, Ge48, Ge54 and Ge30; Ge46 is bonded to Cl73, Br64, Ge40 and Ge37; Cl73 is bonded to Ge46; Cl74 is bonded to Ge39. In the lowest product Cl74 lies 2.6 Å under Ge46, where it may not get directly from the gas.", "eV": {"r²SCAN+rVV10": 0.56, "HSE06-D3(BJ)": 0.63, "rev-vdW-DF2": 0.41, "RPBE": 1.64}, "agreement": "The slab's 3 methods with dispersion agree on the sign, and span 0.22 eV, or 39% of r²SCAN+rVV10's value. RPBE, without dispersion, has the same sign as r²SCAN+rVV10."}], "notes": ["HSE06-D3(BJ)'s values are less sure, since the program warned of the surface after the step (dispersion reference change)."], "states": {"about": "All of these are r²SCAN+rVV10's, unless a key names another method. An atom's number is its place in the cell, and a bonded neighbour is any atom within about 1.3 times the sum of the covalent radii, which at a saddle can be a mere contact. Energies count from the surface before the step, with any arriving gas far away. Bader's charges are left out where their basins were doubtful, and on a slab with covalent bonds between like atoms, where their signs can mislead. Löwdin's are on another scale, and are too positive by the electrons that their orbitals miss, as their mean shows. A slab's gap and edges are those of the whole thin slab at its k-points, surface states and underside included, so they aren't the material's own. Those points omit Γ, so they can overstate even the slab's gap, and serve only to compare states. Where a molecule has no bound empty level, its LUMO is a state of its box. The dipole is the whole cell's, and is positive where its positive end is on top.", "in_order": [{"state": "the surface before the step", "is": "a minimum", "lengths_Å": {"Ge46–Ge39": 2.44}, "bonded_neighbours_Å": {"Ge39": "Ge54 2.44, Ge46 2.44, Ge48 2.44, Ge30 2.45", "Ge46": "Br64 2.31, Ge39 2.44, Ge40 2.44, Ge37 2.44"}, "loewdin_charges_e": {"Ge39": -0.01, "Ge46": 0.26, "mean of all atoms": 0.03}, "gap_eV": {"r²SCAN+rVV10": 1.31, "HSE06-D3(BJ)": 1.69}, "band_edges_from_the_vacuum_eV": {"r²SCAN+rVV10": {"highest_filled": -5.82, "lowest_empty": -4.51}, "HSE06-D3(BJ)": {"highest_filled": -6.05, "lowest_empty": -4.36}}, "dipole_e_Å": -0.87}, {"state": "the arriving gas", "is": "a molecule of Cl₂", "lengths_Å": {"Cl73–Cl74": 1.99}, "bonded_neighbours_Å": {"Cl73": "Cl74 1.99", "Cl74": "Cl73 1.99"}, "loewdin_charges_e": {"Cl73": 0.05, "Cl74": 0.05, "mean of all atoms": 0.05}, "homo_lumo_gap_eV": {"r²SCAN+rVV10": 3.47, "HSE06-D3(BJ)": 4.75}}, {"state": "the surface after the step", "is": "a minimum", "energy_eV": -0.14, "lengths_Å": {"Ge46–Cl73": 2.2, "Ge39–Cl74": 2.23, "Cl73–Cl74": 5.56, "Ge46–Ge39": 6.23}, "bonded_neighbours_Å": {"Ge39": "Cl74 2.23, Ge48 2.44, Ge54 2.44, Ge30 2.53", "Ge46": "Cl73 2.20, Br64 2.37", "Cl73": "Ge46 2.20", "Cl74": "Ge39 2.23"}, "loewdin_charges_e": {"Ge39": 0.24, "Ge46": 0.46, "Cl73": -0.26, "Cl74": -0.19, "mean of all atoms": 0.03}, "gap_eV": {"r²SCAN+rVV10": 0.4, "HSE06-D3(BJ)": 0.64}, "band_edges_from_the_vacuum_eV": {"r²SCAN+rVV10": {"highest_filled": -6.55, "lowest_empty": -6.15}, "HSE06-D3(BJ)": {"highest_filled": -6.79, "lowest_empty": -6.15}}, "dipole_e_Å": -1.31, "other_bonds_since_the_reactants": "Ge37–Ge46 and Ge40–Ge46 parted"}]}, "structures": {"about": "Positions in Å of the reacting groups and the atoms that hold them, with the vacuum along +z. The minima and saddles are r²SCAN+rVV10's. The slab is periodic in its plane, so two bonded atoms may be printed a cell apart.", "the surface before the step": "Ge30 4.00 4.62 11.61; Ge37 2.01 8.08 14.06; Ge39 4.01 4.62 14.06; Ge40 6.01 8.08 14.06; Ge46 4.01 6.92 14.85; Ge48 6.01 3.46 14.85; Ge54 2.01 3.46 14.85; Br64 4.01 6.92 17.15", "the surface after the step": "Ge30 4.00 4.68 11.71; Ge37 2.47 8.00 14.02; Ge39 4.02 4.32 14.21; Ge40 5.59 8.05 14.01; Ge46 3.26 8.27 18.96; Ge48 6.10 3.25 14.88; Ge54 1.93 3.24 14.88; Br64 4.33 9.95 20.25; Cl73 1.39 8.15 20.12; Cl74 4.04 5.88 15.79"}, "notes_on_the_results": {"doubts": ["By the surface after the step, Ge37–Ge46 and Ge40–Ge46 parted too. The equation doesn't show that, and the energies include it."]}, "run_times": ["r²SCAN+rVV10 relaxation, with the learned potential PET-MAD choosing the steps, 9 runs (72 to 74 atoms): 64 to 410 s each on 16 vCPUs (AMD EPYC, AMD EPYC 9755, Intel Xeon).", "r²SCAN+rVV10 single point, with a search for lower electronic states, 13 runs (72 to 74 atoms): 94 to 781 s each on 16 vCPUs (AMD EPYC, AMD EPYC 9755, Intel Xeon).", "search for the step's paths with the learned potential PET-MAD and D3(BJ), 2 runs (74 atoms): 1,512 to 2,227 s each on 16 vCPUs (Intel Xeon).", "starts for a second search with the learned potential PET-MAD and D3(BJ), 2 runs (74 atoms): 193 to 411 s each on 8 vCPUs (AMD EPYC).", "searches for saddles and their ends with a learned potential, and not DFT, 2 runs (74 atoms): 111 to 197 s each on one shared H100.", "search for the lowest product with the learned potential PET-MAD and D3(BJ) (74 atoms): 270 s on 16 vCPUs (AMD EPYC).", "r²SCAN+rVV10 relaxation of a molecule in the DFT code, with the learned potential PET-MAD choosing the steps (2 atoms): 10 s on 8 vCPUs (AMD EPYC).", "r²SCAN+rVV10 single point of a molecule in the DFT code, with a search for lower electronic states (2 atoms): 13 s on 8 vCPUs (AMD EPYC).", "rev-vdW-DF2 single point of a molecule in the DFT code, with a search for lower electronic states (2 atoms): 9 s on 8 vCPUs (AMD EPYC).", "RPBE single point of a molecule in the DFT code, with a search for lower electronic states (2 atoms): 5 s on 8 vCPUs (AMD EPYC).", "HSE06-D3(BJ) single point of a molecule in the DFT code, with a search for lower electronic states (2 atoms): 9 s on 8 vCPUs (AMD EPYC).", "rev-vdW-DF2 single point, with a search for lower electronic states, 4 runs (72 to 74 atoms): 124 to 295 s each on 16 vCPUs (AMD EPYC, AMD EPYC 9755, Intel Xeon).", "RPBE single point, with a search for lower electronic states, 4 runs (72 to 74 atoms): 80 to 200 s each on 16 vCPUs (AMD EPYC, AMD EPYC 9755, Intel Xeon).", "HSE06-D3(BJ) single point, with a search for lower electronic states, 4 runs (72 to 74 atoms): 21 to 26 s each on one H100.", "r²SCAN+rVV10 force constants by finite differences in the DFT code, 6 runs (72 to 74 atoms): 1,212 to 2,109 s each on 16 vCPUs (AMD EPYC 9755, Intel Xeon 6975P-C).", "r²SCAN+rVV10 force constants by finite differences in the DFT code (2 atoms): 23 s on 8 vCPUs (AMD EPYC).", "single points on a second search's paths with the learned potential PET-MAD and D3(BJ) (74 atoms): 47 s on 4 vCPUs (Intel Xeon).", "r²SCAN+rVV10 search for saddles and their ends in the DFT code, with the learned potential PET-MAD choosing the steps (74 atoms): 9,175 s on 16 vCPUs (AMD EPYC).", "rev-vdW-DF2 single points on 3 structures in the DFT code, with a search for lower electronic states (74 atoms): 453 s on 16 vCPUs (AMD EPYC).", "RPBE single points on 3 structures in the DFT code, with a search for lower electronic states (74 atoms): 274 s on 16 vCPUs (AMD EPYC).", "HSE06-D3(BJ) single points on 3 structures in the DFT code, with a search for lower electronic states (74 atoms): 90 s on one H100.", "single points of a molecule or a capped cluster in HSE06-D3(BJ), ωB97M-V, r²SCAN+rVV10, in a triple-zeta basis, in the DFT code, 2 runs (2 to 23 atoms): 3 to 40 s each on 8 vCPUs (AMD EPYC).", "single points of a molecule or a capped cluster in HSE06-D3(BJ), ωB97M-V, r²SCAN+rVV10, in a triple-zeta basis, in the DFT code, 2 runs (25 atoms): 25 to 54 s each on 16 vCPUs (AMD EPYC, Intel Xeon Platinum 8375C).", "search for open lines to the bond with the learned potential PET-MAD and D3(BJ) (74 atoms): 565 s on 16 vCPUs (AMD EPYC).", "search for an intact product with the learned potential PET-MAD and D3(BJ) (74 atoms): 383 s on 16 vCPUs (AMD EPYC)."]}